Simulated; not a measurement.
{"formula": "Ca2GaSbO6", "space_group": "P2_1/c", "property": "large polarons", "method": {"name": "r²SCAN, by Fröhlich's model and Feynman's solution of it, from the band masses, the Born charges and the vibrations at Γ", "program": "dft", "known_error": "In our tests on six simple semiconductors and halides, the electrons' coupling lay within 20% of the value that follows from measurements in five (listed by Devreese, arXiv:cond-mat/0004497) and was half of it in CuCl (whose measured phonon we took from memory), and holes, edges of d or f bands and compounds of Pb, Bi or Po weren't tested."}, "notes": ["Spin–orbit coupling is left out. Where an edge is made of the levels of Sb, other than s levels, it can change that carrier's mass severalfold, and the other values change with the mass.", "Masses are in electron masses, at the polar phonons' energy from each band edge, and α is the Fröhlich coupling. The model leaves out short-range forces, which can trap a carrier whatever its α.", "Here k is in the reciprocal vectors of the cell that is given.", "The remaining notes are on the crystal's structure and ground state.", "The gap in r²SCAN is typically 20 to 30% too narrow, by our tests."], "values": {"electron_frohlich_coupling": 1.86, "electron_polaron_binding_meV": 132, "electron_polaron_mass_m_e": 0.66, "hole_frohlich_coupling": 4.51, "hole_polaron_binding_meV": 334, "hole_polaron_mass_m_e": 8.7, "mean_longitudinal_polar_phonon_meV": 69}, "structure": {"cell": {"a": 5.403, "b": 5.51, "c": 9.382, "beta": 124.98}, "sites": [["Ca", "4e", 0.2378, 0.0476, 0.7492], ["Ga", "2a", 0, 0, 0], ["Sb", "2d", 0.5, 0, 0.5], ["O", "4e", 0.1601, 0.2058, 0.4551], ["O", "4e", 0.2505, 0.7072, 0.454], ["O", "4e", 0.3372, 0.0256, 0.25]], "relaxed_in": "r²SCAN", "starting_structure": "a calculated one from the Alexandria database"}, "ground_state": {"method": "r²SCAN", "program": "dft", "energy_above_hull_meV_per_atom": 0, "magnetic_order": "none"}, "notes_on_the_results": {"notes": ["ε∞ is 3.92 and ε₀ is 15.9, and 1/ε∞ − 1/ε₀, as a mean over directions, is 0.192. The longitudinal polar modes that screen most lie between 38 and 92 meV.", "Electrons, at Γ: the conductivity mass is 0.46, and α uses ⟨√m⟩² = 0.46. Summed over the polar modes, α is 1.86, and with a mean phonon of 69 meV the length √(ħ/2mω) is 10.9 Å. The polaron is bound by 132 meV, and its mass is 0.66.", "Holes, at the zone-boundary point k = (0.5, 0.5, −0.5): the conductivity mass is 2.7, and α uses ⟨√m⟩² = 2.7, over 2 bands. Summed over the polar modes, α is 4.51, and with a mean phonon of 69 meV the length √(ħ/2mω) is 4.5 Å. The polaron is bound by 334 meV, and its mass is 8.7. The bands' mixing, which is left out, would make the polaron heavier. So heavy a carrier, with so short a length, may really be a small polaron, which this model doesn't describe. Another valley at a point near k = (0.34, 0, −0.43), 0.11 eV further from the gap, is left out."]}, "run_times": {"this_property": ["r²SCAN DFPT Γ-point phonons, permittivity and Born charges with their ground state (20 atoms, 36 k-points, further k-points of its own for the field's response): 61 s on 16 vCPUs (Intel Xeon).", "r²SCAN single point with band energies, 2 runs (20 atoms, 36 k-points, bands at 105 k-points): 7 to 35 s each on 16 vCPUs (AMD EPYC).", "r²SCAN single point with band energies, 3 runs (20 atoms, 36 k-points): from 17 s (bands at 10 k-points) to 20 s (bands at 15 k-points) on 4 vCPUs (Intel Xeon), summing to 55 s.", "Together these used 31 vCPU-minutes."]}}